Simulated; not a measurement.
{"formula": "Mn2TaSe4", "space_group": "P-1", "property": "orbital make-up of the electronic states", "method": {"name": "r²SCAN, with Löwdin's projections of the states", "program": "our DFT code", "known_error": "In our tests on 61 crystals, our DFT code and VASP agreed within 0.05 eV on a centre and 1 point on a share nine times in ten, but another choice of orbitals often changes a share by 10 to 60% of itself, and typically moves a centre by 0.1 eV, or by 0.3 for an early metal's d and 0.7 for a metal's p."}, "notes": ["Our DFT code projects the states on free atoms' orbitals, made orthogonal by Löwdin's method, and our own script averages over energy, so counts and shares are approximate.", "A shell's centre is the mean energy of the middle 80% of its filled states, over all its element's atoms, and its marks are the means around their 10% and 90% points. Its count includes its share of the bonds, so a formally empty shell has one too.", "Energies are from the Fermi level, and states are counted down to −12 eV, or −17 for Ta 5d and Se 4p. A shell may have gaps between its marks, so its centre is a mean and needn't be a level. Weight in a distant band can pull a mark far out, and the centre too.", "Densities of states are of both spins, and are converged to about 5%, except beside narrow peaks and in dips. Those at the Fermi level are averaged over about 0.1 eV, so beside a steep edge they take in its tail.", "The rest of the states lies in shells that aren't named, such as most elements' outer s, or in no orbital, as between the atoms. Most metals' empty p shells aren't projected on, so their neighbours' counts and shares take in part of that weight.", "These states are calculated without spin–orbit coupling, which would split Se 4p and Ta 5d.", "The remaining notes are on the crystal's structure and ground state.", "r²SCAN can give a metal moments that are too large, or that the real one lacks, and can choose the wrong order."], "caution": "The crystal's structure or ground state is in some doubt; see the notes after the results.", "values": {"filled_shells": {"Mn 3d": {"electrons_per_atom": 5.3, "centre_eV": -3.38, "lower_mark_eV": -4.7, "upper_mark_eV": -1.4}, "Ta 5d": {"electrons_per_atom": 3.8, "centre_eV": null, "lower_mark_eV": null, "upper_mark_eV": -0.4}, "Se 4p": {"electrons_per_atom": 4.7, "centre_eV": -3.53, "lower_mark_eV": -5.7, "upper_mark_eV": -1.2}}, "states_at_the_fermi_level_per_eV_per_atom": 0.06, "mean_states_per_eV_per_atom_in_ranges_from_the_fermi_level": {"−1.5 to 0 eV": 0.48, "−0.3 to 0 eV": 0.26, "0 to 0.3 eV": 0.045, "0 to 1.5 eV": 0.32}, "shares_at_the_fermi_level_percent": {"Ta 5d": 50, "Se 4p": 31, "Mn 3d": 13, "the rest": 6}, "states_at_the_fermi_level_per_eV_per_atom_of_its_element": {"Mn 3d": 0.026, "Ta 5d": 0.21, "Se 4p": 0.032}}, "structure": {"cell": {"a": 6.622, "b": 7.098, "c": 7.425, "alpha": 74.53, "beta": 89.86, "gamma": 62.93}, "sites": [["Mn", "2i", 0.2025, 0.0224, 0.1373], ["Mn", "2i", 0.2128, 0.0433, 0.6084], ["Ta", "2i", 0.4956, 0.5018, 0.2115], ["Se", "2i", 0.0598, 0.7292, 0.1865], ["Se", "2i", 0.0723, 0.7275, 0.6933], ["Se", "2i", 0.4656, 0.2241, 0.0709], ["Se", "2i", 0.4681, 0.2565, 0.5601]], "relaxed_in": "r²SCAN", "starting_structure": "a calculated one from the Alexandria database"}, "ground_state": {"method": "r²SCAN", "program": "our DFT code", "energy_above_hull_meV_per_atom": 110, "magnetic_order": "ferrimagnetic"}, "notes_on_the_results": {"notes": ["Part of Ta 5d lies far down, among the s bands, which pull its lower mark down to −8.7 eV, and can pull its centre too, which comes out at −3.18 eV, so neither is given as a value.", "Within 1.5 eV of the Fermi level the density of states, per eV and atom and averaged over about 0.1 eV, is highest (0.62) at −0.60 eV. Within 1.5 eV of the Fermi level it is lowest (0.039) at +0.10 eV.", "The remaining notes are on the crystal's structure and ground state.", "The crystal's relaxation began in space group C2/m with 7 atoms in the primitive cell, and didn't keep that symmetry.", "Against the structure on which the magnetic orders were first compared, the lowest one's relaxation strains the crystal by up to 1.8% and shifts atoms by up to 0.28 Å.", "The ground state's bands, in r²SCAN, touch or overlap only slightly, and that functional can close a real gap."]}, "run_times": {"this_property": ["Our DFT code, r²SCAN single point with density of states (14 atoms, 180 k-points, 1,210-point k-mesh for the density of states, spin-polarised): 6.3 min on 16 vCPUs (Intel Xeon)."]}}